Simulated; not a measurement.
{"formula": "CuZnGa4", "space_group": "I4/mcm", "property": "plasma frequency and Fermi velocity", "method": {"name": "r²SCAN", "program": "The DFT code and BoltzTraP2 26.3.1", "known_error": "In our tests on 28 metals, its plasma frequencies missed the measured ones by 13% in the median and were mostly too high, most of all in the magnets Fe and FeSn, at 1.7 and 2.6 times the measured."}, "notes": ["BoltzTraP2 interpolated the bands from 13260 irreducible k-points. The sums over the Fermi surface are at 300 K, without spin–orbit coupling. The plasma frequency is Drude's, unscreened. All electrons are taken to have one mean free path λ, which isn't calculated. Correlations that make electrons heavier are left out."], "structure": {"cell": {"a": 6.231, "c": 9.879}, "sites": [["Cu", "4a", 0, 0, 0.25], ["Zn", "4c", 0, 0, 0], ["Ga", "16l", 0.1509, 0.6509, 0.1384]], "relaxed_in": "r²SCAN", "starting_structure": "a calculated one from the Alexandria database"}, "values": {"plasma_frequency_eV": 6.85, "rms_fermi_velocity_1e5_m_per_s": 11.0, "resistivity_times_mean_free_path_1e-16_ohm_m2": 12.2, "lowest_plasma_frequency_eV": 6.3, "highest_plasma_frequency_eV": 7.84, "resistivity_times_mean_free_path_along_best_axis_1e-16_ohm_m2": 10.1, "resistivity_times_mean_free_path_along_worst_axis_1e-16_ohm_m2": 13.7}, "ground_state": {"method": "r²SCAN", "program": "dft", "energy_above_hull_meV_per_atom": 40, "magnetic_order": "none"}, "notes_on_the_results": {"notes": ["The plasma frequency is 6.30 eV in the ab plane and 7.84 along c, with a root mean square of 6.85. On their own k-mesh, these sums have 0.24 states per eV and atom at the Fermi level.", "The resistivity times λ is 13.7 × 10⁻¹⁶ Ω m² in the ab plane and 10.1 along c, with a harmonic mean of 12.2."]}, "run_times": {"this_property": ["r²SCAN single point with band energies (12 atoms, 245 k-points, bands at 50 k-points): 20 s on 4 vCPUs (AMD EPYC).", "r²SCAN single point with band energies, 24 runs (12 atoms, 245 k-points): from 11 s (bands at 114 k-points) to 48 s (bands at 1,473 k-points) on 16 vCPUs (AMD EPYC), summing to 14 min.", "BoltzTraP2, band interpolation and Boltzmann transport, 5 runs (12 atoms, 8 bands): from 12 s (50 irreducible k-points) to 29 s (1,800 irreducible k-points) on 4 vCPUs (AMD EPYC), summing to 84 s.", "BoltzTraP2, band interpolation and Boltzmann transport, 2 runs (12 atoms, 8 bands): 1.9 min (4,600 irreducible k-points) and 15 min (13,260 irreducible k-points) on 32 vCPUs (Intel Xeon).", "Together these used 13 vCPU-hours."]}}